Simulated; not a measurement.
{"title": "The residual resistivity of Cu3Al (space group Pmmn) with Cu on sites of Al, 6.2 for each 100 of all its sites, which is 25% of its Al sites", "composition, at.%": {"Al": 18.8, "Cu": 81.2}, "the perfect crystal": "Cu3Al (space group Pmmn), Pmmn (59)", "series": ["The residual resistivity of Cu3Al (space group Pmmn) with Cu on sites of Al", "The residual resistivity of Cu3Al (space group Pmmn) with defects, about 6 for each 100 of all the crystal's sites", "The residual resistivity of aluminides with the other element on sites of Al, about 6 for each 100 of all the crystal's sites"], "method": "The Kubo–Greenwood formula, summed by our own script on the levels and velocities of plane-wave PAW DFT in VASP 6.6.1, in r²SCAN, PBEsol and LDA, all on structures that PBEsol relaxed at 400 eV on 2×2×2 k-points. Each method has one self-consistent run on each cell, on 8 other inequivalent k-points, at 400 eV, with a Gaussian smearing of 0.1 eV and the PBE PAW datasets Al and Cu. The runs have no spin, and no moments were tried. A periodic cell conducts perfectly by itself, so each one's conductivity, as a mean over directions, was summed with an added scattering rate η of 0.1 to 0.5 eV (a Lorentzian's half width), and fitted to 1/(ρ + aη) + cη. The result is the cells' mean ρ, and the extrapolation is our own. The atoms are at rest, so it leaves out phonons, as well as grain boundaries, surfaces, spin–orbit coupling and localisation beyond the cell.", "structures found by": "Three supercells of different shapes each had 48 Al and 144 Cu sites. In each, 12 random Al atoms were replaced by Cu. Each cell was shaken and relaxed on the learned potential PET-MAD, and PBEsol then relaxed its atoms and its cell. The disorder is frozen in, and wasn't annealed. We didn't calculate whether the crystal would hold so much, or would hold it in this form, so a real film may instead have other defects, clusters or a second phase.", "our tests": "We compared about 680 of our results with about 3 defects for each 100 sites, in PBEsol, with the dilute limit by another method and program, which they needn't match exactly. In hosts with ample carriers, about 530 defects with no spin gave a median of 0.99 times that limit, with four fifths between 0.78 and 1.22 times, and all between 0.3 and 2.5. Another 70 weak scatterers, whose limit is under 5 µΩ·cm, gave 0.8 to 2.3 times, and 34 that were run with spin 0.2 to 1.9. In semimetals and other hosts with few carriers, 46 gave 0.1 to 3.3 times. That leaves out the cases that we call unresolved and ten whose guests lay in another place, and no larger amount was compared. The functionals share these errors, so their spread is no bound on them.", "lab check": "This method narrowly passed its lab check on crystals. r²SCAN (or PBEsol, for three with moments) was off by a factor of 1.32 on average, where our limit for passing is 1.35, against the measured residual resistivities of 21 crystals with 2 to 26% of vacancies or solutes. It gave 0.6 to 1.3 times the measured value, but 3.5 times for one nitride whose perfect crystal is unstable. It put in the right order all ten pairs that differ only in amount, and whose measured values differ by over 20%. None had interstitials or exchanged atoms, and none was of NiAl, TiN, Ru, Mo, Rh or Ir.", "results": {"r²SCAN": {"the residual resistivity, in µΩ·cm": 7.5, "the same from each cell alone, µΩ·cm": [8.9, 6.4, 7.1], "the same from η of 0.2 to 0.6 eV, µΩ·cm": 8.3, "the same for the perfect crystal, which should give zero, µΩ·cm": 0.5, "states at the Fermi level, per eV and atom": 0.28, "the perfect crystal's states there": 0.29}, "PBEsol": {"the residual resistivity, in µΩ·cm": 7.3, "the same from each cell alone, µΩ·cm": [8.6, 6.2, 6.9], "the same from η of 0.2 to 0.6 eV, µΩ·cm": 8.0, "the same for the perfect crystal, which should give zero, µΩ·cm": 0.6, "states at the Fermi level, per eV and atom": 0.3, "the perfect crystal's states there": 0.31}, "LDA": {"the residual resistivity, in µΩ·cm": 7.2, "the same from each cell alone, µΩ·cm": [8.6, 6.1, 6.9], "the same from η of 0.2 to 0.6 eV, µΩ·cm": 7.9, "the same for the perfect crystal, which should give zero, µΩ·cm": 0.6, "states at the Fermi level, per eV and atom": 0.3, "the perfect crystal's states there": 0.31}}, "the methods' range, as % of their mean": 4, "the resistivity over the number of defects for each 100 of all the sites, µΩ·cm": {"r²SCAN": 1.2, "PBEsol": 1.2, "LDA": 1.2}, "each element's rough share of the states at the Fermi level within the atoms' spheres, in r²SCAN, %": {"Al": 8, "Cu": 93}, "the relaxed cells, in PBEsol": {"density, g/cm³": 7.99, "the perfect crystal's density, g/cm³": 7.58, "swelling over the perfect crystal with as many sites, % by volume (unsure by 0.5 points or more)": -1.1, "the largest principal strain of any cell against the perfect crystal, at equal volumes, % (unsure by up to 2 points)": 0.4, "rms move of the atoms from their sites, Å": 0.02, "shortest and typical distance from an atom of the first element to the nearest of the second, Å": {"Al–Al": [3.6, 3.61], "Al–Cu": [2.54, 2.55], "Cu–Cu": [2.52, 2.53]}}, "the first cell": {"vectors, Å": [[-8.342, -10.222, -0.001], [-8.349, 5.116, -8.846], [8.343, -5.113, -8.839]], "atoms, Å": [["Al", -12.51, -5.14, -5.9], ["Al", -10.43, -2.56, -7.38], ["Al", -8.35, -5.11, -10.31], ["Al", -6.27, -2.54, -11.8], ["Al", -8.35, -5.12, -5.89], ["Al", -6.26, -2.53, -7.37], ["Al", 0.0, -10.23, -10.31], ["Al", -8.34, 0.01, -5.9], ["Al", -4.17, -10.24, -10.31], ["Al", -2.09, -7.68, -11.79], ["Al", -4.17, -10.23, -5.88], ["Al", -2.08, -7.67, -7.36], ["Al", -2.09, -7.66, -2.96], ["Al", -4.17, -5.11, -10.31], ["Al", -2.09, -2.54, -11.8], ["Al", -4.17, -5.09, -5.88], ["Al", -2.09, -2.54, -7.36], ["Al", -4.17, -5.1, -1.48], ["Al", -4.18, -5.11, -14.74], ["Al", -2.09, -2.54, -16.22], ["Al", -4.18, 0.02, -10.3], ["Al", -10.43, -7.66, -11.8], ["Al", 2.08, -7.66, -7.37], ["Al", 0.0, -5.11, -10.31], ["Al", 2.09, -2.57, -11.8], ["Al", 2.08, -2.57, -7.37], ["Al", -8.35, 0.02, -10.32], ["Al", -8.35, -10.22, -10.31], ["Al", -6.26, -7.67, -11.81], ["Al", -0.01, -0.01, -5.88], ["Al", -6.26, -7.67, -7.37], ["Al", 0.0, -0.01, -1.48], ["Al", -6.25, -7.67, -2.95], ["Al", -6.26, -7.68, -16.21], ["Al", -4.18, 0.01, -14.74], ["Al", -2.08, -12.78, -7.37], ["Cu", -4.18, -7.68, -14.73], ["Cu", -10.43, -5.13, -7.39], ["Cu", -12.52, -3.85, -8.12], ["Cu", -12.52, -1.28, -8.12], ["Cu", -10.43, -3.84, -5.16], ["Cu", -2.09, -6.38, -14.0], ["Cu", -8.35, -2.55, -10.31], ["Cu", -6.27, -5.11, -11.81], ["Cu", -8.35, -3.84, -12.54], ["Cu", 0.0, -6.37, -3.7], ["Cu", -6.26, -3.83, -9.58], ["Cu", -6.26, -1.26, -9.58], ["Cu", -8.34, -2.55, -5.88], ["Cu", -6.26, -5.1, -7.38], ["Cu", -8.35, -3.82, -8.11], ["Cu", -8.34, -1.27, -8.11], ["Cu", -6.26, -3.82, -5.14], ["Cu", -6.24, -1.27, -5.14], ["Cu", 2.09, -7.66, -11.79], ["Cu", 0.01, -7.67, -10.3], ["Cu", -6.26, -5.09, -2.96], ["Cu", 0.01, -8.94, -12.52], ["Cu", 0.01, -6.4, -12.53], ["Cu", 2.09, -8.94, -9.59], ["Cu", 2.1, -6.38, -9.6], ["Cu", -6.26, 2.56, -7.37], ["Cu", 0.01, -2.54, -14.74], ["Cu", -6.25, 0.03, -7.38], ["Cu", -8.33, 1.29, -8.11], ["Cu", -8.33, 3.83, -8.1], ["Cu", -6.25, 1.28, -5.18], ["Cu", 2.08, -1.28, -14.02], ["Cu", -4.17, -7.67, -10.31], ["Cu", -2.09, -10.25, -11.81], ["Cu", -4.17, -8.95, -12.53], ["Cu", -4.18, -6.4, -12.54], ["Cu", -2.08, -8.95, -9.57], ["Cu", -2.09, -6.38, -9.57], ["Cu", -4.17, -7.67, -5.87], ["Cu", -2.08, -10.23, -7.38], ["Cu", -4.17, -8.95, -8.11], ["Cu", -4.17, -6.39, -8.1], ["Cu", -2.07, -8.96, -5.16], ["Cu", -2.07, -6.37, -5.16], ["Cu", -12.52, -5.12, -10.32], ["Cu", -12.52, -2.57, -10.31], ["Cu", -10.44, -5.11, -11.8], ["Cu", -4.17, -8.95, -3.67], ["Cu", -4.17, -6.38, -3.69], ["Cu", -10.44, -3.85, -9.59], ["Cu", -10.43, -1.27, -9.58], ["Cu", -4.18, -2.54, -10.29], ["Cu", -2.09, -5.11, -11.8], ["Cu", -4.18, -3.82, -12.53], ["Cu", -4.18, -1.27, -12.53], ["Cu", -2.09, -3.83, -9.57], ["Cu", -2.09, -1.26, -9.57], ["Cu", -4.17, -2.52, -5.87], ["Cu", -2.08, -5.1, -7.36], ["Cu", -4.18, -3.82, -8.1], ["Cu", -4.18, -1.26, -8.09], ["Cu", -2.08, -3.82, -5.14], ["Cu", -2.1, -1.27, -5.13], ["Cu", -2.09, -2.54, -2.95], ["Cu", 4.17, -7.65, -10.32], ["Cu", -2.09, -5.09, -2.97], ["Cu", -4.17, -3.8, -3.68], ["Cu", -4.17, -1.27, -3.67], ["Cu", -2.09, -3.82, -0.75], ["Cu", -2.1, -1.27, -0.76], ["Cu", -4.18, -2.55, -14.73], ["Cu", -10.43, 0.01, -7.4], ["Cu", 4.17, -8.93, -8.11], ["Cu", 4.17, -6.38, -8.13], ["Cu", -2.09, -3.83, -14.0], ["Cu", -2.08, -1.26, -14.01], ["Cu", -12.53, -7.65, -10.3], ["Cu", -2.09, 0.01, -11.81], ["Cu", -4.19, 1.3, -12.53], ["Cu", -12.53, -6.39, -12.51], ["Cu", -10.44, -8.93, -9.56], ["Cu", -10.44, -6.39, -9.57], ["Cu", -4.17, 0.01, -5.89], ["Cu", -10.44, -7.67, -7.37], ["Cu", -4.18, 2.53, -5.89], ["Cu", -2.1, 0.02, -7.36], ["Cu", -4.18, 1.3, -8.09], ["Cu", -12.52, -6.4, -8.12], ["Cu", -2.1, 1.28, -5.16], ["Cu", -10.43, -6.41, -5.16], ["Cu", 4.17, -5.11, -10.33], ["Cu", -10.43, -7.68, -2.95], ["Cu", 4.18, -2.58, -10.32], ["Cu", -2.1, 0.0, -2.96], ["Cu", -4.16, 1.26, -3.69], ["Cu", -4.16, -11.53, -12.53], ["Cu", 6.25, -3.84, -9.59], ["Cu", -2.08, -11.51, -9.59], ["Cu", -8.35, -5.11, -14.74], ["Cu", 0.0, -7.66, -5.88], ["Cu", 2.08, -10.22, -7.38], ["Cu", 0.0, -8.95, -8.1], ["Cu", 0.0, -6.38, -8.09], ["Cu", -6.28, -3.84, -14.01], ["Cu", 2.07, -6.37, -5.16], ["Cu", 0.0, -2.55, -10.3], ["Cu", 2.1, -5.12, -11.8], ["Cu", 0.0, -3.82, -12.53], ["Cu", 0.0, -1.26, -12.55], ["Cu", 2.1, -3.85, -9.58], ["Cu", 2.08, -1.28, -9.58], ["Cu", 0.0, -5.1, -5.89], ["Cu", -0.01, -2.57, -5.87], ["Cu", 2.07, -5.11, -7.38], ["Cu", 0.0, -3.83, -8.09], ["Cu", -0.01, -1.27, -8.11], ["Cu", 2.07, -3.83, -5.14], ["Cu", 2.08, -1.29, -5.13], ["Cu", -6.27, 2.56, -11.79], ["Cu", -8.35, 2.56, -10.32], ["Cu", -6.27, 0.03, -11.81], ["Cu", 0.0, -3.82, -3.69], ["Cu", 0.0, -1.3, -3.68], ["Cu", -6.26, 1.31, -9.58], ["Cu", -6.26, 3.83, -9.58], ["Cu", -8.35, -7.66, -10.3], ["Cu", -6.26, -10.23, -11.82], ["Cu", -8.34, -8.95, -12.55], ["Cu", -8.35, -6.38, -12.55], ["Cu", -6.26, -8.95, -9.58], ["Cu", -6.26, -6.38, -9.58], ["Cu", -8.35, -7.67, -5.88], ["Cu", -6.26, -10.23, -7.38], ["Cu", -8.36, -8.93, -8.1], ["Cu", -8.36, -6.4, -8.1], ["Cu", -6.26, -8.96, -5.15], ["Cu", -6.26, -6.39, -5.15], ["Cu", 0.0, -12.79, -10.3], ["Cu", -6.25, -10.24, -2.95], ["Cu", -8.36, -8.94, -3.68], ["Cu", -8.36, -6.41, -3.68], ["Cu", -14.59, -3.85, -9.58], ["Cu", 2.09, -11.51, -9.57], ["Cu", 0.0, 0.0, -14.74], ["Cu", -8.35, -7.66, -14.73], ["Cu", -14.61, -5.13, -7.39], ["Cu", -8.34, -8.96, -16.95], ["Cu", 0.0, -11.5, -8.09], ["Cu", -6.27, -8.96, -14.01], ["Cu", -6.28, -6.38, -14.01], ["Cu", 4.17, -2.56, -5.87], ["Cu", 6.27, -5.11, -7.39], ["Cu", 4.17, -3.85, -8.12], ["Cu", -4.17, -11.52, -8.11], ["Cu", -2.08, 1.27, -14.01], ["Cu", -10.42, -6.37, -14.01]]}, "run_times": ["relaxations with the learned potential PET-MAD, and not DFT, 4 runs (192 atoms): 22 to 41 s each on 4 vCPUs (AMD EPYC, Intel Xeon).", "PBEsol relaxation, in VASP, 4 runs (192 atoms): 1,714 to 3,313 s each on 32 vCPUs (AMD EPYC, Intel Xeon).", "r²SCAN single point with optical matrix elements, in VASP, 6 runs (192 atoms): 1,990 to 3,172 s each on 32 vCPUs (AMD EPYC, Intel Xeon).", "PBEsol single point with optical matrix elements, in VASP, 6 runs (192 atoms): 1,203 to 2,521 s each on 32 vCPUs (AMD EPYC, Intel Xeon).", "LDA single point with optical matrix elements, in VASP, 6 runs (192 atoms): 1,315 to 2,552 s each on 32 vCPUs (AMD EPYC, Intel Xeon)."]}